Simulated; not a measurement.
{"formula": "Na2Se", "space_group": "Fm-3m", "property": "electronic permittivity and Born charges", "method": {"name": "HSE06 perturbation theory, with the ions held, on the structure from r²SCAN+rVV10", "program": "dft", "known_error": "In our tests of HSE06 on 19 crystals without moments, the electronic permittivity was typically 2% from the measured one, and at worst 35% too low."}, "notes": ["The indices and the reflectance, at normal incidence, hold well below the gap and above the vibrations, and the polarisability is by Clausius and Mossotti's relation.", "The structure's stability wasn't tested in HSE06.", "The remaining notes are on the crystal's structure and ground state.", "The gap in r²SCAN+rVV10 is typically 20 to 30% too narrow, by our tests."], "caution": "The crystal's structure or ground state is in some doubt; see the notes after the results.", "structure": {"cell": {"a": 6.751}, "sites": [["Na", "8c", 0.25, 0.25, 0.25], ["Se", "4a", 0, 0, 0]], "relaxed_in": "r²SCAN+rVV10", "starting_structure": "a measured one from the Crystallography Open Database"}, "values": {"electronic_permittivity": 3.52, "refractive_index": 1.88, "principal_refractive_indices": [1.875, 1.875, 1.875], "birefringence": 0.0, "reflectance_below_the_gap": 0.093, "electronic_polarisability_Å3_per_formula_unit": 8.38, "electronic_permittivity_tensor": [[3.52, 0, 0], [0, 3.52, 0], [0, 0, 3.52]], "born_charges_e": [{"site": "Na", "mean": 0.97}, {"site": "Se", "mean": -1.95}]}, "ground_state": {"method": "r²SCAN+rVV10", "program": "dft", "energy_above_hull_meV_per_atom": 0, "magnetic_order": "none"}, "notes_on_the_results": {"notes": ["The remaining notes are on the crystal's structure and ground state.", "Learned potentials relaxed some other structures of this formula and put them higher, and DFT didn't calculate them, so one may still be lower."]}, "run_times": {"this_property": ["HSE06 single point (3 atoms, 4×4×4 k-mesh): 7 s on 16 vCPUs (AMD EPYC).", "HSE06 DFPT permittivity and Born charges with their ground state (3 atoms, 4×4×4 k-mesh, further k-points of its own for the field's response): 17 s on 16 vCPUs (AMD EPYC).", "Together these used 6.4 vCPU-minutes."]}}